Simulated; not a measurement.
{"formula": "Cu2CdSiTe4", "space_group": "I-42m", "property": "point defect", "of": {"defect": "Cu on Cd's site"}, "method": {"name": "r²SCAN+rVV10 supercell at one k-point, searched from several starting structures in PBEsol, corrected for its size, and set against HSE06's band edges", "program": "VASP 6.6.1, with our DFT code for the band edges and the permittivity, and pydefect 0.10.1 for the correction", "known_error": "This sort of defect wasn't checked systematically, but donors' levels deeper than 0.1 eV were 0.4 eV from measured ones on average, and anion vacancies' 0.6 eV; formation energies were 0.5 eV off for Schottky and Frenkel pairs, nearly all in halides, and a like calculation of neutral oxygen vacancies was 0.8 eV off."}, "notes": ["Charges from +1 to −3 were calculated, in a supercell of 48 atoms whose images lie 11.3 Å apart. There, at one mean-value k-point, away from Γ, VASP relaxed 13 defect structures with PBEsol, and then, with r²SCAN+rVV10, the best at each charge that the defect held. A relaxation stops, often at its first step in the second functional, once it is predicted to gain under 4 meV more in the first or 8 meV in the second, and that gain is counted. One that runs out of steps may have up to 50 meV left. The size correction (after Kumagai and Oba) uses a static permittivity of 12.4 to 12.6 by axis.", "Where Cu has a partly filled d or f shell, its levels are less sure, since r²SCAN misplaces such a shell.", "Only the nearest neighbours are listed, so longer bonds may be left out.", "The remaining notes are on the crystal's structure and ground state.", "r²SCAN+rVV10 puts Cu's and Ag's filled d levels too high, so such a compound's gap is typically 0.6 to 1.1 eV too narrow, and can close.", "With spin–orbit coupling a gap in r²SCAN+rVV10 is usually too narrow, so it needn't be nearer the real one than the gap without."], "values": {"host_band_gap_eV": 1.29, "stable_charges": [0, -1], "transition_levels": [{"charges": "0/-1", "above_valence_band_eV": 0.04, "below_conduction_band_eV": 1.25, "kind": "shallow acceptor"}], "formation_energy_with_fermi_level_at_valence_band_top_eV": {"0": 0.55, "-1": 0.59}, "formation_energy_with_fermi_level_in_mid_gap_eV": -0.06, "growth_for_these_energies": {"favours_the_defect": "most", "chemical_potentials_from_elements_at_0_K_eV": {"Cu": -0.1, "Cd": -0.89}, "in_equilibrium_with": ["the phases into which the crystal would decompose, in its place", "solid Cu₃SiTe₄ from Alexandria"]}}, "structure": {"cell": {"a": 6.116, "c": 11.785}, "sites": [["Cu", "4d", 0, 0.5, 0.25], ["Cd", "2a", 0, 0, 0], ["Si", "2b", 0, 0, 0.5], ["Te", "8i", 0.2299, 0.2299, 0.3652]], "relaxed_in": "r²SCAN+rVV10", "starting_structure": "a calculated one from the Materials Project"}, "ground_state": {"method": "r²SCAN+rVV10", "program": "our DFT code", "energy_above_hull_meV_per_atom": 8, "magnetic_order": "none"}, "notes_on_the_results": {"notes": ["Aligned by the mean electrostatic potential, HSE06's valence-band top lies 0.43 eV below r²SCAN+rVV10's, and its conduction-band bottom 0.12 eV above r²SCAN+rVV10's, whose gap is 0.75 eV with the supercell's settings. These values leave out spin–orbit coupling, which narrows the ground state's gap by 0.17 eV. Unless it is said below, a deep level stays put while those edges move, so its depth changes by that edge's shift.", "The level (0/−1) is shallow: no deeper state of its hole was found by a search that began in PBEsol, and a hydrogen-like model with a calculated band mass of 0.46 free-electron masses binds it by roughly 0.04 eV.", "At a charge of −1, it has 4 Te at 2.61 Å, where Cd had 4 Te at 2.83 Å.", "These energies put the crystal 8 meV per atom above its competing phases of other formulas, which is within the functional's error, so it is taken as level with them, which narrows the chemical potentials' range or fixes them.", "With the Fermi level less than 0.71 eV below the conduction-band bottom its energy is below zero, so it would form until it had pushed the Fermi level back."]}, "run_times": {"this_property": ["Our DFT code, r²SCAN single point, 2 runs (8 atoms): 11 s (75 k-points) and 17 s (200 k-points) on 4 vCPUs (Intel Xeon).", "Our DFT code, r²SCAN single point with band energies, 3 runs (8 atoms, 5×5×5 k-mesh): from 7 s (bands at 4 k-points) to 17 s (bands at 70 k-points) on 4 vCPUs (AMD EPYC), summing to 32 s.", "Our DFT code, HSE06 single point with band energies (8 atoms, 75 k-points, bands at 3 k-points): 75 s on 16 vCPUs (Intel Xeon).", "Our DFT code, r²SCAN DFPT Γ-point phonons, permittivity and Born charges with their ground state (8 atoms, 200 k-points, further k-points of its own for the field's response): 4.3 min on 4 vCPUs (Intel Xeon 6975P-C).", "pydefect, finite-size charge corrections, 12 runs: 2 to 3 s each on 4 vCPUs, summing to 26 s.", "Its runs, timed or not, include those on the perfect crystal, and any on an element, but not those behind its hull of competing phases."]}}